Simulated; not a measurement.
{"formula": "Sc2NiP2", "space_group": "P6_3/mmc", "property": "electric field gradients and quadrupole couplings", "method": {"name": "r²SCAN", "program": "our DFT code", "known_error": "In our tests on 74 crystals, 83 quadrupole couplings of various elements lay typically 10% from the measured ones, and within 25% four times in five, though small ones can be far off."}, "notes": ["The gradients are for atoms at rest. Vzz is the tensor's principal value of largest size. A coupling is the size of eQVzz/h, for the isotope's tabulated quadrupole moment Q (Stone, IAEA, INDC(NDS)-0833, 2021). A site's number counts its element's sites in the structure's order.", "The gradient at Ni is less sure than the known error says. In our repeats of gradients over 0.3 × 10²¹ V/m² that passed our other checks, our DFT code's and VASP's sizes differed by over a quarter at 17 of 48 sites of Ni and 12 of 44 of Ir, against 4% of all others."], "caution": "Some of these results are doubtful; see the notes after them.", "structure": {"cell": {"a": 3.794, "c": 13.083}, "sites": [["Sc", "4f", "1/3", "2/3", 0.6141], ["Ni", "2b", 0, 0, 0.25], ["P", "2a", 0, 0, 0], ["P", "2c", "1/3", "2/3", 0.25]], "relaxed_in": "r²SCAN", "starting_structure": "a calculated one from the Alexandria database"}, "values": {"sites": {"Sc": {"Vzz_1e21_V_per_m2": -0.36, "asymmetry": 0.0, "Vzz_axis": "along c", "isotope": "45Sc", "quadrupole_coupling_size_MHz": 1.92, "highest_NQR_line_MHz": 0.412}, "Ni": {"Vzz_1e21_V_per_m2": 3.04, "asymmetry": 0.0, "isotope": "61Ni", "quadrupole_coupling_size_MHz": 11.9, "highest_NQR_line_MHz": 5.96}, "P1": {"Vzz_1e21_V_per_m2": 1.5, "asymmetry": 0.0}, "P2": {"Vzz_1e21_V_per_m2": -0.62, "asymmetry": 0.0}}}, "ground_state": {"method": "r²SCAN", "program": "our DFT code", "energy_above_hull_meV_per_atom": 19, "magnetic_order": "none"}, "notes_on_the_results": {"notes": ["At Ni, P1 and P2, a coarser mesh of k-points may change the gradient by up to a quarter, or by 0.04 × 10²¹ V/m² where it is small."]}, "run_times": {"this_property": ["Our DFT code, r²SCAN single point with electric field gradients (10 atoms, 3,388 k-points): 14 s on 16 vCPUs (AMD EPYC).", "Our DFT code, r²SCAN single point with electric field gradients (10 atoms, 1,445 k-points): 24 s on 4 vCPUs (AMD EPYC).", "Together these used 5.3 vCPU-minutes."]}}